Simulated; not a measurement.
{"formula": "LiLaBi", "space_group": "P6_3/mmc", "property": "Bader charges", "method": {"name": "r²SCAN+rVV10, with Bader's analysis of the density", "program": "our DFT code", "known_error": "In our tests on over 100 crystals, our DFT code's and VASP's mean charges of an element differed by 0.01 e in the median, and by about 0.3 e at most, in perchlorates, where our DFT code's match a calculation with all the electrons."}, "notes": ["A Bader charge is not an oxidation state: in a salt it's usually smaller, and in an alloy it also counts how the atoms share the space.", "Our own script averages the atoms' charges, and gives any maximum of the density on a bond between two like atoms of a non-metal or metalloid to those atoms.", "Electrons between the atoms, as in an electride, count as an atom's unless the density has a maximum there.", "The values leave out spin–orbit coupling."], "values": {"mean_charges_e": {"Li": 0.84, "La": 1.24, "Bi": -2.08}, "mean_basin_volumes_Å3": {"Li": 3.9, "La": 27.2, "Bi": 49.6}}, "structure": {"cell": {"a": 4.816, "c": 8.036}, "sites": [["Li", "2c", "1/3", "2/3", 0.25], ["La", "2a", 0, 0, 0], ["Bi", "2d", "1/3", "2/3", 0.75]], "relaxed_in": "r²SCAN+rVV10", "starting_structure": "a calculated one from the Alexandria database"}, "ground_state": {"method": "r²SCAN+rVV10", "program": "our DFT code", "energy_above_hull_meV_per_atom": 0, "magnetic_order": "none"}, "run_times": {"this_property": ["Our DFT code, r²SCAN+rVV10 single point with Bader charges (6 atoms, 726 k-points): 14 s on 4 vCPUs (Intel Xeon)."]}}